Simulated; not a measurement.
{"formula": "MnPd5As", "space_group": "P4/mmm", "property": "magnetic moments under pressure", "method": {"name": "r²SCAN, from cells of slightly less and more volume with the shape and atoms relaxed, at 0 K", "program": "dft", "known_error": "In our tests of r²SCAN on three strongly magnetic metals, the net moment's fall with pressure was within 12% of the measured one in two of them, but three times too small in YFe₂, and in 29 crystals whose d ln m/d ln V was 1 or more, another meta-GGA found no magnetic order in half, and typically differed by a factor of two in the rest."}, "notes": ["The remaining notes are on the crystal's structure and ground state.", "r²SCAN can give a metal moments that are too large, or that the real one lacks, and can choose the wrong order."], "values": {"log_moment_slope_with_log_volume": 0.19, "hydrostatic_bulk_modulus_GPa": 159}, "structure": {"cell": {"a": 3.963, "c": 6.94}, "sites": [["Mn", "1a", 0, 0, 0], ["Pd", "1c", 0.5, 0.5, 0], ["Pd", "4i", 0, 0.5, 0.2822], ["As", "1d", 0.5, 0.5, 0.5]], "relaxed_in": "r²SCAN", "starting_structure": "a calculated one, made by putting other elements into a structure from the Materials Project or the Crystallography Open Database and relaxing it with the learned potential PET-OMat"}, "ground_state": {"method": "r²SCAN", "program": "dft", "energy_above_hull_meV_per_atom": 0, "magnetic_order": "ferromagnetic"}, "notes_on_the_results": {"notes": ["With 2% less and more volume (steps of 0.02 in ln V), and the shape and atoms relaxed, in the same magnetic order, the pressure changes by +3.36 and −3.02 GPa, which is a bulk modulus of 159 GPa. Each 1% of volume changes a by 0.33% and c by 0.35%.", "The integral of the spin density's size, which is 0.72 μB per atom, changes by −0.37% when squeezed and by +0.37% when stretched, so d ln m/d ln V is 0.19. The net moment changes by −0.017 and +0.020 μB per formula unit."]}, "run_times": {"this_property": ["r²SCAN relaxation in a fixed cell, 5 runs (7 atoms, 810 k-points, spin-polarised): from 8 s (1 step) to 14 s (3 steps) on 16 vCPUs (AMD EPYC), summing to 56 s."]}}